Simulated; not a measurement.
{"formula": "Sr4NiO6", "space_group": "R-3c", "property": "refractive index and optical absorption", "method": {"name": "r²SCAN+U by independent particles, moved to HSE06's gap, without excitons, local fields, phonons or spin–orbit coupling", "program": "dft"}, "notes": ["The onsets share the error of HSE06's gap. In our tests on eight compounds of Cr, Fe, Co or Ni without moments, HSE06's gap was always wider than the measured one, by 0.5 to 2.3 eV, about as much as it lay above plain r²SCAN's.", "The remaining notes are on the crystal's structure and ground state.", "In a compound of low-spin Fe, Co or Ni without moments, the gap in r²SCAN+U can be too wide as well as too narrow."], "caution": "Some of these results are doubtful; see the notes after them.", "structure": {"cell": {"a": 9.574, "c": 11.827}, "sites": [["Sr", "6a", 0, 0, 0.25], ["Sr", "18e", 0.3717, 0, 0.25], ["Ni", "6b", 0, 0, 0], ["O", "36f", 0.0244, 0.1775, 0.4051]], "relaxed_in": "r²SCAN+U (U = 2.4 eV on Ni)", "starting_structure": "a guess, made by putting other elements into another crystal's structure, and relaxing or resizing it with learned potentials"}, "values": {"refractive_index_at_long_wavelengths": 2.16, "electronic_permittivity": 4.66, "refractive_index_at_589_nm": 2.33, "refractive_index_at_589_nm_by_polarisation": {"across c": 2.32, "along c": 2.35}, "birefringence_at_long_wavelengths": 0.016, "birefringence_at_589_nm": 0.023, "abbe_number": 6.7, "onset_of_direct_absorption_at_1_per_μm_eV": 2.94, "onset_above_band_gap_eV": 0.05, "onset_of_direct_absorption_at_10_per_μm_eV": 3.02, "direct_absorption_at_589_nm_per_μm": 0, "efficiency_of_an_ideal_solar_cell_0.5_μm_thick_by_direct_absorption_percent": 5.4}, "ground_state": {"method": "r²SCAN+U", "program": "dft", "energy_above_hull_meV_per_atom": 18, "magnetic_order": "none"}, "notes_on_the_results": {"notes": ["The shift to HSE06's gap, of 1.12 eV, is probably set by d or f levels. It would then be false for the other transitions, and this spectrum far from the real one.", "Every transition is moved up by 1.12 eV, which makes the least direct gap 2.89 eV, as in HSE06. That is also its band gap.", "The transition across r²SCAN+U's least direct gap, at Γ, is weak: its Kane energy 2|p|²/m is 0.02 eV, as a mean over polarisations (0.03 across c and 0.00 along c). Several states lie at each end, and the Kane energy is summed over those at one end. The first transition at that point whose mean Kane energy is 1 eV or more lies 0.76 eV higher.", "The polarisations' onsets lie close together: their spread, from where one reaches 1 per μm to where all do, is 0.02 eV.", "Up to 10 eV, the mean ε₂, smoothed, has peaks of 6.3 at 3.6 eV, 7.6 at 5.6 eV, 1.7 at 6.6 eV and 1.8 at 7.5 eV.", "Sunlight (AM1.5G) offers 2.5 mA/cm² above the band gap of 2.89 eV, of which a film 500 nm thick on a mirror, with no reflection at its front, absorbs 2.3. With only the radiative loss of a perfect absorber with that gap, a film's efficiency would be 5.4%.", "If this gap lies between the filled and the empty d levels of Ni, HSE06 may overstate it, since in pyrite it sets such levels over 1 eV farther apart than GW does (Zhang and Jiang, 2021, Front. Chem. 9, 747972). The onsets would then be too high, and the index too low."], "on_the_method": {"known_error": "In our test on pyrite, in which so large a shift was set by d levels, this method put the edge of absorption over 1 eV too high."}}, "run_times": {"this_property": ["HSE06 single point with band energies (22 atoms, 32 k-points, bands at 1 k-point): 29 s on 16 vCPUs (AMD EPYC).", "r²SCAN+U single point with independent-particle optics, 2 runs (22 atoms, 128 k-points): 43 s (1 k-point for the optics, 82 empty bands) and 22 min (117 empty bands) on 4 vCPUs (AMD EPYC).", "Together these used 1.7 vCPU-hours."]}}